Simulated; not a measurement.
{"formula": "Sc4ZrPd", "space_group": "P4/mmm", "property": "a calculation that gave no result", "of": {"calculation": "magnetocrystalline anisotropy", "settings": {"functional": "r2SCAN", "self-consistent": false}}, "method": {"name": "magnetocrystalline anisotropy, for the crystal as relaxed in r²SCAN", "program": "dft"}, "notes": ["The remaining notes are on the crystal's structure and ground state.", "r²SCAN can give a metal moments that are too large, or that the real one lacks, and can choose the wrong order."], "caution": "The crystal's structure or ground state is in some doubt; see the notes after the results.", "structure": {"cell": {"a": 3.341, "c": 11.91}, "sites": [["Sc", "2g", 0, 0, 0.3669], ["Sc", "2h", 0.5, 0.5, 0.1793], ["Zr", "1a", 0, 0, 0], ["Pd", "1d", 0.5, 0.5, 0.5]], "relaxed_in": "r²SCAN", "starting_structure": "a calculated one from the Alexandria database"}, "ground_state": {"method": "r²SCAN", "program": "dft", "energy_above_hull_meV_per_atom": 78, "magnetic_order": "antiferromagnetic", "kind_of_order_is_decided_in_this_method": false}, "notes_on_the_results": {"notes": ["The anisotropy is not settled, since the spins' response to spin–orbit coupling could not be solved.", "The remaining notes are on the crystal's structure and ground state.", "The magnetic order is undecided, since the lowest states are too close to rank with confidence."]}, "run_times": {"this_calculation": ["r²SCAN single point with force-theorem magnetic anisotropy, stopped by an error (6 atoms, 288 k-points, spin-polarised): 89 s on 16 vCPUs (Intel Xeon)."]}}